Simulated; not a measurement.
{"formula": "SrLa2Ga6", "space_group": "P6/mmm", "property": "electric field gradients and quadrupole couplings", "method": {"name": "r²SCAN", "program": "dft", "known_error": "In our tests on 74 crystals, 83 quadrupole couplings of various elements lay typically 10% from the measured ones, and within 25% four times in five, though small ones can be far off."}, "notes": ["The gradients are for atoms at rest. Vzz is the tensor's principal value of largest size. A coupling is the size of eQVzz/h, for the isotope's tabulated quadrupole moment Q (Stone, IAEA, INDC(NDS)-0833, 2021)."], "caution": "Some of these results are doubtful; see the notes after them.", "values": {"sites": {"Sr": {"Vzz_1e21_V_per_m2": 1.33, "asymmetry": 0.0, "isotope": "87Sr", "quadrupole_coupling_size_MHz": 9.8, "highest_NQR_line_MHz": 1.63}, "La": {"Vzz_1e21_V_per_m2": 2.79, "asymmetry": 0.0, "isotope": "139La", "quadrupole_coupling_size_MHz": 13.9, "highest_NQR_line_MHz": 2.98}, "Ga": {"Vzz_1e21_V_per_m2": 0.91, "asymmetry": 0.76, "Vzz_axis": "along c", "isotope": "69Ga", "quadrupole_coupling_size_MHz": 3.78, "highest_NQR_line_MHz": 2.06}}}, "structure": {"cell": {"a": 7.459, "c": 4.555}, "sites": [["Sr", "1a", 0, 0, 0], ["La", "2c", "1/3", "2/3", 0], ["Ga", "6k", 0.3353, 0, 0.5]], "relaxed_in": "r²SCAN", "starting_structure": "a calculated one from the Alexandria database"}, "ground_state": {"method": "r²SCAN", "program": "dft", "energy_above_hull_meV_per_atom": 10, "magnetic_order": "none"}, "notes_on_the_results": {"notes": ["By Löwdin's projections, Ga's p orbital along the axis of Vzz holds 0.84 electrons, and the two across it 0.75 each on average. These counts move charge from anions to cations, so they compare only between sites with like neighbours, and to about 0.03 electron. In our tests an imbalance of under 0.2 electron followed the gradient poorly.", "At Sr and La, a coarser mesh of k-points may change the gradient by up to a quarter, or by 0.04 × 10²¹ V/m² where it is small."]}, "run_times": {"this_property": ["r²SCAN single point with electric field gradients (9 atoms, 2,178 k-points): 16 s on 16 vCPUs (AMD EPYC).", "r²SCAN single point with electric field gradients (9 atoms, 1,134 k-points): 32 s on 4 vCPUs (AMD EPYC).", "r²SCAN single point (9 atoms, 539 k-points): 23 s on 4 vCPUs (AMD EPYC).", "Together these used 7.9 vCPU-minutes."]}}